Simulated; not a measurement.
{"formula": "VN", "space_group": "I4_1md", "property": "relaxed structure and formation energy", "method": {"name": "r²SCAN", "program": "dft", "known_error": "On compounds other than oxides and halides in our tests, it missed measured formation enthalpies by 0.06 eV per atom and volumes by 1.6% on average. Its competing phases and elements may have used any of our builds. Put on one zero, their energies agreed within 0.13 meV per atom in nine of ten, but about one magnetic run in fifty ended in another state."}, "notes": ["A learned potential took the relaxation's first steps, and DFT finished it. No distortion of lower symmetry was looked for, except any that an order of spins or orbitals brings, so the crystal may be unstable against one.", "The hull is built from a list of measured and predicted phases of these elements, in the same method. Most of those were relaxed by a learned potential and then loosely by DFT, which in a few left the potential's cell as it was.", "In our tests the cohesive energies of 22 transition metals missed by 0.4 eV per atom on average, and a compound carries its elements' errors in proportion.", "The formation energy is relative to bcc V and N₂ molecules."], "caution": "Some of these results are doubtful; see the notes after them.", "values": {"formation_energy_eV_per_atom": -1.329, "energy_above_hull_meV_per_atom": 26, "cohesive_energy_eV_per_atom": 6.06, "band_gap_eV": 0.1, "gap_is_direct": false, "least_direct_gap_eV": 0.19, "density_g_per_cm3": 6.36, "volume_Å3_per_atom": 8.48, "magnetic_order": "none", "dimensions_of_bonding": 3, "is_polar": true, "nearest_neighbours_Å": {"V–N": 2.04}, "neighbours": {"V": "6 N (4 at 2.04 and 2 at 2.08 Å) and 8 V (4 at 2.67 and 4 at 2.72 Å) [VN₆ trigonal prism]", "N": "6 V (4 at 2.04 and 2 at 2.08 Å)"}, "lowest_mixture_of_other_formulas": [{"formula": "V5N6", "space_group": "P6_3/mcm", "share_of_atoms": 0.688, "formation_energy_eV_per_atom": -1.174, "structure_is_by_analogy": true}, {"formula": "V3N2", "space_group": "R-3c", "share_of_atoms": 0.312, "formation_energy_eV_per_atom": -1.151, "structure_is_by_analogy": true}], "energy_above_that_mixture_meV_per_atom": -162}, "measured": ["Measured on VN (NaCl type, Fm-3m): band gap 0 eV (a metal, no gap).", "Measured on VN (cubic, Fm-3m): cohesive energy 6.24 eV per atom (atomization enthalpy at 298 K, thermochemical cycle).", "Measured on VN (NaCl type, Fm-3m): cohesive energy 6.395 eV per atom.", "Measured on VN (rock-salt, Fm-3m): cohesive energy 6.25 eV per atom.", "Measured on VN (phase not stated): density 6.13 g/cm³ (cubic).", "Measured on VN (rock-salt (B1), Fm-3m): density 6.13 g/cm³ (theoretical density from lattice constant).", "Measured on VN (B1 rock-salt, Fm-3m): density 6.04 g/cm³ (directly measured, not X-ray).", "Measured on VN (face centred cubic, Fm-3m): formation enthalpy -218 kJ/mol.", "Measured on VN (Fm-3m): formation enthalpy -217.1 kJ/mol (298.15 K).", "Measured on VN (Fm-3m): formation enthalpy -52 kcal/mol, or -1.13 eV/atom (298 K).", "Measured on VN (Fm-3m): volume 8.77 Å³/atom (diffraction).", "Measured on VN (Fm-3m): volume 8.82 Å³/atom (293 K, diffraction).", "Measured on VN (Fm-3m): volume 8.79 Å³/atom (diffraction)."], "structure": {"cell": {"a": 2.672, "c": 9.495}, "sites": [["V", "4a", 0, 0, 0], ["N", "4a", 0, 0, 0.4177]], "relaxed_in": "r²SCAN", "before_relaxation": {"source": "a guess, made by putting other elements into a known structure and scaling its cell", "space_group": "I4_1md", "cell": {"a": 2.801, "c": 9.606}, "sites": [["V", "4a", 0, 0, 0], ["N", "4a", 0, 0, 0.4168]]}}, "notes_on_the_results": {"notes": ["With a gap as narrow as this crystal's, r²SCAN can put the wrong valley lowest, as it does in Ge.", "Through its 6 N, V shares faces with 2 V, edges with 6 V, and corners with 12 V (V–N–V 135°).", "The crystal lies 26 meV per atom above another structure of this formula, one from the Materials Project in space group P-6m2. That structure has a formation energy of −1.355 eV per atom and 8.5 Å³ per atom, and is listed with 2 atoms in its primitive cell. On its own mesh of k-points, that structure's gap is zero in r²SCAN.", "Another structure of this formula, a measured one (COD 1557477) in space group Fm-3m, lies 104 meV per atom above the crystal.", "This formula's usual form at room temperature is the measured one in space group Fm-3m, though that isn't the lowest in this calculation.", "No lower state came from starting with parallel or opposed spins.", "The band gap is indirect, from a point near k = (0.3, 0, 1) to a point near k = (0.23, 0.23, 0). The least direct gap lies at a point near k = (0.31, 0, 1). Here k is in the reciprocal axes of the conventional cell.", "In r²SCAN, a gap as narrow as this crystal's is often half the real one, or less."]}, "run_times": {"relaxation_and_ground_state": ["The learned potential PET-OMat, first guess at the structure, which DFT may not use (4 atoms): 11 s on 4 vCPUs (Intel Xeon).", "r²SCAN single point, 7 runs (4 atoms): from 4 s to 7 s (both of those: 400 k-points, spin-polarised, light settings) on 4 vCPUs (AMD EPYC), summing to 40 s.", "r²SCAN relaxation (4 atoms, 512 k-points, 6 steps): 5 s on 4 vCPUs (AMD EPYC).", "r²SCAN single point with band energies, 4 runs (4 atoms, 800 k-points): from 5 s (bands at 26 k-points) to 7 s (bands at 279 k-points) on 4 vCPUs (AMD EPYC), summing to 23 s.", "Together these used 5.3 vCPU-minutes."]}}